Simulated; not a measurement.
{"formula": "Rb4NiAs2", "space_group": "R-3m", "property": "band gap", "method": {"name": "HSE06, without phonons or spin–orbit coupling", "program": "dft", "known_error": "In our tests on 44 magnetic insulators of 3d metals, HSE06 missed the measured gap, mostly an edge of absorption, by 0.7 eV on average, and was usually too wide."}, "notes": ["Whether the gap is direct is judged in the zone of the magnetic cell, which is twice as large as the crystal's primitive cell and folds its bands.", "HSE06 can open a false gap in a magnetic chalcogenide, pnictide or intermetallic compound of V, Cr, Fe, Co or Ni that is really a metal, or make a real gap far too wide: in one of our tests three times the measured one.", "The remaining notes are on the crystal's structure and ground state.", "r²SCAN+rVV10 can choose the wrong magnetic order, or give one to a crystal that really has none."], "caution": "The crystal's structure or ground state is in some doubt; see the notes after the results.", "values": {"band_gap_eV": 1.72, "gap_type": "indirect", "least_direct_gap_eV": 1.81}, "structure": {"cell": {"a": 5.832, "c": 27.352}, "sites": [["Rb", "6c", 0, 0, 0.2094], ["Rb", "6c", 0, 0, 0.3699], ["Ni", "3a", 0, 0, 0], ["As", "6c", 0, 0, 0.0809]], "relaxed_in": "r²SCAN+rVV10", "starting_structure": "a calculated one from the Alexandria database"}, "ground_state": {"method": "r²SCAN+rVV10", "program": "dft", "energy_above_hull_meV_per_atom": 21, "band_gap_eV": 0.86, "magnetic_order": "antiferromagnetic"}, "notes_on_the_results": {"notes": ["The remaining notes are on the crystal's structure and ground state.", "A non-collinear magnetic order, of which none was calculated, is likely to be lower."]}, "run_times": {"this_property": ["HSE06 single point with band energies (14 atoms, 18 k-points, bands at 9 k-points, spin-polarised): 1.7 min on 16 vCPUs (Intel Xeon)."]}}